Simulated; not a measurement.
{"formula": "Sb4Se3S3", "space_group": "P2_1/m", "property": "band gap's change with temperature", "method": {"name": "the non-adiabatic theory of Allen, Heine and Cardona, with r²SCAN's electrons and harmonic phonons from displaced atoms in a supercell", "program": "VASP 6.6.1, with our DFT code for the Born charges, the electronic permittivity and the expansion's effect on the gap; UPET 0.3.1 for the learned potentials; phonopy 4.13.0 to test the phonons; and our own scripts for the force constants, the longest polar waves, Fröhlich's estimate and the expansion", "known_error": "In our tests on tetrahedral group IV, III–V and II–VI semiconductors, 12 slopes near 300 K were typically 12% off measurement, mostly too gentle, and 15 zero-point shifts 40% off (most against the values in Miglio et al., arXiv:2011.12765), mostly too large in size, but other crystals may err far more: in LiH the method missed nearly all of the gap's measured fall from 0 to 300 K."}, "notes": ["The thermal expansion is by the quasi-harmonic approximation to first order, in the learned potential PET-OMAD, on a structure that the potential relaxed and DFT didn't. Its strains are put on the cell that is given, and DFT gives their effect on the gap.", "That expansion may be far off, as the learned potential that gives it has no dispersion, which layers, chains and molecules need.", "The phonons were calculated in one supercell, of 160 atoms and with one wave vector for its electrons, and interpolated to a mesh of 8×18×6, with a correction for longer polar waves.", "A broadening of the levels by 20 meV leaves the polar phonons' part of the slope unsure by about 20%, and usually too steep.", "With Sb, spin–orbit coupling can change an edge and its shift.", "Each shift, and each change of the cell, is from the static crystal, whose atoms are at rest. A band edge's shift is positive upward in energy. The edges' wave vectors are the ground state's, and a real or warm crystal may order its valleys otherwise. Excitons, spin–orbit coupling and the phonons' anharmonicity are left out.", "The vibrations are calculated without rVV10, in the cell that was relaxed with it.", "Fröhlich's binding, αħω, is what the field of the polar phonons alone would give a carrier at its band edge, and is only for comparison. Its mass is the square of the mean of √m over directions and over the edge's bands, a polar phonon's energy from the edge.", "A band edge's k is in the reciprocal vectors of the cell that is given.", "The remaining notes are on the crystal's structure and ground state.", "Without spin–orbit coupling, a narrow gap in r²SCAN+rVV10 of a compound of Sb, Te, Hg or Tl can be too wide as well as too narrow."], "caution": "Some of these results are doubtful; see the notes after them.", "values": {"slope_at_300_K_meV_per_K": null, "zero_point_shift_meV": null, "shift_at_300_K_meV": null}, "structure": {"cell": {"a": 11.366, "b": 3.913, "c": 11.876, "beta": 91}, "sites": [["Sb", "2e", 0.0246, 0.25, 0.3555], ["Sb", "2e", 0.4655, 0.25, 0.858], ["Sb", "2e", 0.6762, 0.25, 0.5312], ["Sb", "2e", 0.8296, 0.25, 0.0269], ["Se", "2e", 0.443, 0.25, 0.3698], ["Se", "2e", 0.697, 0.25, 0.2094], ["Se", "2e", 0.817, 0.25, 0.7128], ["S", "2e", 0.0586, 0.25, 0.8836], ["S", "2e", 0.1237, 0.25, 0.5415], ["S", "2e", 0.3784, 0.25, 0.0462]], "relaxed_in": "r²SCAN+rVV10", "starting_structure": "an ordered model of a disordered alloy, made by putting other elements into a structure from the Materials Project or the Crystallography Open Database and relaxing it with the learned potential PET-OMat"}, "ground_state": {"method": "r²SCAN+rVV10", "program": "our DFT code", "energy_above_hull_meV_per_atom": 1, "band_gap_eV": 1.17, "band_gap_with_spin_orbit_eV": 1.13, "magnetic_order": "none"}, "notes_on_the_results": {"notes": ["No value is given.", "In r²SCAN a phonon branch is imaginary or nearly so between the wave vectors that were calculated.", "Either the crystal is close to a distortion or the interpolation fails, and harmonic averages can't be trusted.", "The run's numbers follow all the same, and may be far off.", "At a fixed lattice, zero-point motion moves the valence edge (at a point near k = (0.15, 0.02, −0.44)) by +49 meV and the conduction edge (at the zone-boundary point k = (0.5, 0, 0)) by −56, and so the gap by −104.", "At 300 K these are +130, −135 and −265 meV.", "For comparison, the long-range field of polar phonons alone would bind a hole by 35 meV (α = 1.6, with ⟨√m⟩² = 1 electron masses), and an electron by 30 meV (α = 1.4, with ⟨√m⟩² = 0.78 electron masses).", "That is Fröhlich's αħω, with ε∞ = 12.3, ε₀ = 60.1 and a mean polar phonon of 22 meV.", "The phonons' mean energy is 18 meV.", "The atoms' root mean square displacements along one axis at 0 and 300 K are, in pm: S 5.7 and 13.7; Se 4.6 and 13.6; Sb 4.5 and 15.0.", "The expansion changes the volume by +0.32% at 0 K and +1.92% at 300 K, by which temperature it has changed a by +0.63%, b by +1.00% and c by +0.32%.", "That would move the gap by −9 meV at 0 K and −32 meV at 300 K, with a slope of −0.117 meV/K.", "At a fixed lattice, the gap changes by −0.671 meV/K near 300 K.", "With that expansion, which is itself unsure, the gap's shifts at 0 and 300 K would be −114 and −297 meV, with a slope of −0.787 meV/K.", "None of these shifts is settled.", "Halving that mesh moves the shifts at 0 and 300 K by 14 and 14 meV, and the slope by 0.10 meV/K.", "The valence edge's shift was taken 0.08 Å⁻¹ from it, at the nearest point that the sums' meshes hold, which makes it less sure.", "Some phonons come out imaginary or next to zero from the interpolation, and the imaginary ones are left out.", "In a first supercell, of 60 atoms, a phonon branch came out imaginary or nearly so between the calculated wave vectors, so the run was repeated in one of 160 atoms, whose result this is.", "In the first supercell the gap's shifts at a fixed lattice, at 0 and 300 K, were −104 and −271 meV, with a slope of −0.692 meV/K, and may be far off.", "In VASP's runs for the vibrations, the gap between the wave vectors of the ground state's edges is 1.17 eV before any shift.", "The modes that slide, turn and bend the chains are therefore rough, and so is the slope, which they feed."]}, "run_times": {"this_property": ["Our DFT code, r²SCAN single point (20 atoms, 48 k-points): 21 s on 4 vCPUs (AMD EPYC).", "Our DFT code, r²SCAN DFPT permittivity and Born charges with their ground state (20 atoms, 48 k-points, 48-point k-mesh for the density and further k-points of its own for the field's response): 2.4 min on 16 vCPUs (AMD EPYC).", "The learned potential PET-OMAD, relaxation, and quasi-harmonic phonons in supercells (20-atom unit cell): 72 s on 16 vCPUs (Intel Xeon).", "Our DFT code, r²SCAN+rVV10 single point, 4 runs (20 atoms, 84 k-points): 12 to 13 s each on 16 vCPUs (AMD EPYC), summing to 49 s.", "Our DFT code, r²SCAN+rVV10 single point with band energies, 5 runs (20 atoms, 20 k-points): from 8 s (bands at 20 k-points) to 15 s (bands at 35 k-points) on 16 vCPUs (AMD EPYC), summing to 59 s.", "Our DFT code, r²SCAN+rVV10 single point with band energies (20 atoms, 20 k-points, bands at 1 k-point): 14 s on 4 vCPUs (AMD EPYC)."]}}